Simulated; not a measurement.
{"formula": "LiPb2US5", "space_group": "Cmc2_1", "property": "refractive index and optical absorption", "method": {"name": "r²SCAN+rVV10 by independent particles, moved to HSE06's gap, without excitons, local fields, phonons or spin–orbit coupling", "program": "dft", "known_error": "We have no test on magnets, and in our tests on 54 other crystals with direct gaps over 1.2 eV, it missed the refractive index measured below the gap by 3% on average."}, "notes": ["In a magnet one shift for all transitions is crude, and those within an ion's own shell, which colour many such crystals, are missing. With Pb and uranium, spin–orbit coupling could lower the edge by anything from almost nothing to about 1.2 eV, and no value from this spectrum is corrected for that. If p, d or f levels of Pb and uranium form a band edge, spin–orbit coupling mixes them, which can brighten a weak or forbidden transition, though not one that parity forbids, and can shrink the spread between polarisations. r²SCAN+rVV10 misplaces the f levels of uranium, so the transitions from or to them are unreliable.", "Spin–orbit coupling, which is left out, splits a partly filled f shell, and may change the gap and this spectrum markedly.", "The onsets share the error of HSE06's gap. We have no test on such magnets, and in our tests on four magnetic dioxides of actinides HSE06 missed the measured gap by 0.3 eV on average.", "The remaining notes are on the crystal's structure and ground state.", "A partly filled 5f shell has several states in r²SCAN, and a calculation can end in one that is up to 0.1 eV per atom above the lowest, with another gap and another ranking of the magnetic orders.", "The ground state's moments on uranium are the spins alone, without the orbital moments that spin–orbit coupling brings. The real moments on uranium, and their order, may be quite different, or they may vanish.", "r²SCAN puts the filled 5f levels of uranium too high and the empty ones too low, so the real gap may be much wider than r²SCAN's.", "With spin–orbit coupling a gap in r²SCAN+rVV10 is usually too narrow, so it needn't be nearer the real one than the gap without.", "r²SCAN+rVV10 can choose the wrong magnetic order, or give one to a crystal that really has none."], "caution": "Some of these results are doubtful; see the notes after them.", "structure": {"cell": {"a": 4.018, "b": 17.059, "c": 12.641}, "sites": [["Li", "4a", 0, 0.0581, 0], ["Pb", "4a", 0, 0.3911, 0.157], ["Pb", "4a", 0, 0.4099, 0.7962], ["U", "4a", 0, 0.2835, 0.4283], ["S", "4a", 0, 0.0026, 0.1715], ["S", "4a", 0, 0.1323, 0.4537], ["S", "4a", 0, 0.2005, 0.06], ["S", "4a", 0, 0.2317, 0.7912], ["S", "4a", 0, 0.4317, 0.3938]], "relaxed_in": "r²SCAN+rVV10", "starting_structure": "a calculated one from the Alexandria database"}, "values": {"refractive_index_at_long_wavelengths": 2.84, "electronic_permittivity": 8.06, "refractive_index_at_589_nm": 3.22, "refractive_index_at_589_nm_by_polarisation": {"along a": 3.35, "along b": 3.35, "along c": 2.95}, "birefringence_at_long_wavelengths": 0.277, "birefringence_at_589_nm": 0.4, "abbe_number": null, "onset_of_direct_absorption_at_1_per_μm_eV": 2.08, "onset_above_band_gap_eV": 0.48, "onset_of_direct_absorption_at_10_per_μm_eV": 2.66, "direct_absorption_at_589_nm_per_μm": 1.1, "efficiency_of_an_ideal_solar_cell_0.5_μm_thick_by_direct_absorption_percent": 18.6}, "ground_state": {"method": "r²SCAN+rVV10", "program": "dft", "energy_above_hull_meV_per_atom": 32, "magnetic_order": "antiferromagnetic"}, "notes_on_the_results": {"notes": ["Every transition is moved up by 0.71 eV, which makes the least direct gap 1.65 eV, as in HSE06. The band gap in HSE06 is 1.60 eV, and without phonons nothing is absorbed between the two.", "The transition across r²SCAN+rVV10's least direct gap is forbidden or nearly so: its Kane energy 2|p|²/m is under 0.01 eV. The first transition at that point whose mean Kane energy is 1 eV or more lies 1.85 eV higher.", "Direct absorption that is under 1 per μm, but can still matter in a thick piece, begins at the least direct gap of 1.65 eV.", "Some polarisation reaches 1 per μm at 1.93 eV, and at 2.22 eV all of them do, a spread of 0.29 eV. By axis, it is first reached at 1.93 eV along a, 2.02 eV along b and 2.22 eV along c. In between, the strongest absorption falls back to 0.99 per μm, at 2.00 eV.", "Up to 9 eV, the mean ε₂, smoothed by 0.1 eV, has a peak of 14 at 4.7 eV.", "Light of 589 nm lies above the direct gap, so the index there is the real part of a complex one, which we haven't tested and which can change fast with the wavelength. The mean index rises by 0.3639 from 656 to 486 nm, for an Abbe number of 6.1, which doesn't count, since the crystal absorbs at or near those wavelengths.", "Sunlight (AM1.5G) offers 25.6 mA/cm² above the band gap of 1.60 eV, of which a film 500 nm thick on a mirror, with no reflection at its front, absorbs 15.8 by direct transitions. With only the radiative loss of a perfect absorber with that gap, a film's efficiency would be 18.6%.", "The remaining notes are on the crystal's structure and ground state.", "The ground state's band edges weren't searched for again with spin–orbit coupling, so its gap with that may be too wide."]}, "run_times": {"this_property": ["HSE06 single point with band energies, 2 runs (36 atoms, 8 k-points, bands at 5 k-points, spin-polarised): 17 to 21 min each on 32 vCPUs (Intel Xeon).", "PBEsol+U single point, 2 runs (36 atoms, 4 k-points, spin-polarised): 52 s to 2.0 min each on 4 vCPUs (Intel Xeon).", "PBEsol+U single point (36 atoms, 4 k-points, spin-polarised): 51 s on 16 vCPUs (Intel Xeon).", "PBEsol+U search for the lowest filling of the orbitals (36 atoms, 4 k-points, spin-polarised, light settings): 6.2 min on 4 vCPUs (Intel Xeon).", "r²SCAN+rVV10 single point with independent-particle optics, 2 runs (36 atoms, 72 k-points, spin-polarised): 4.9 min (1 k-point for the optics, 101 empty bands) and 2.7 h (206 empty bands, k·p interpolation between the k-points) on 16 vCPUs (Intel Xeon).", "Together these used 65 vCPU-hours."]}}